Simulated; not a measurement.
{"material": "amorphous SiO₂/largely crystalline HfO₂ with an oxide layer of 75% Na and 25% Ti", "family": "dipole layers between amorphous silica and largely crystalline hafnia", "design": {"dopant": "Ti", "codopant": "Na", "share": 75}, "added_cations_1e14_per_cm2": {"Na": 5.44, "Ti": 1.81}, "method": "Learned potentials made this structure. NEP89 quenched the two films, and PET-MAD relaxed them, and then, with every mass set to 25 u, melted the middle of the stack at 5000 K, held it at 3200 K for 4.5 ps, cooled it to 1400 K in 9 ps and then to 100 K, and relaxed it. r²SCAN at 500 eV (PAW, Γ point, dipole correction) then relaxed it for up to 12 steps, towards 0.12 eV/Å. Atoms tagged 0 stayed where the potentials put them, and those tagged 2 moved as one body. The undoped stacks' and crystalline oxides' values were calculated beforehand in the DFT code, with the same PAW files. A threshold shift is the vacuum step of a blank, which is the same stack with a layer of HfO₂, less this stack's.", "check_against_measurements": "This method missed its check: for six elements, differences between mean shifts were 0.32 V off, where 0.25 was allowed and predicting no change gives 0.44. That supports a large change's direction, and not its size. The other quantities are unchecked. No measured shift was compared for Na. Measured with Ti alone, in other stacks: about +0.25 V for 1 nm of its oxide (Maeng et al., Applied Physics Letters 96, 082905, 2010).", "limits": "There is no silicon channel, gate metal or fixed charge, and the layer was put at the interface by hand. The potentials have no explicit long-range electrostatics. PET-MAD's energies favour large dipoles more than r²SCAN's do, so it probably exaggerates differences between layers. The slab's free faces can set its gap. The melt's height is fixed by an assumed volume for each oxide, which the added thickness mostly repeats.", "note": "This is one small glass. Its step scatters from glass to glass by 0.6 to 1.2 V, depending on the layer, so only the mean of many is a prediction. A state's shares are as the DFT code divides it among the atoms, and another division would give other shares.", "zero_of_the_shifts": "The blank only adds HfO₂ to HfO₂, which should shift nothing, yet its vacuum step lies 0.26 ± 0.05 V from that of the stack with no layer, for an unknown cause. So the zero of these shifts is unsure by about that much, and those from the blank were mostly more negative than the measured ones.", "threshold_shift_of_all_cells_V": {"mean": -1.309, "standard_error": 0.075, "cells": 128, "mean_from_the_stack_with_no_layer": -1.045}, "r2SCAN": {"vacuum_step_hafnia_less_silica_eV": -2.161, "slab_gap_eV": 3.097, "highest_filled_state_shares": {"O": 0.93, "Si": 0.04, "Hf": 0.01, "Na": 0.02, "Ti": 0.0}, "lowest_empty_state_shares": {"O": 0.18, "Si": 0.01, "Hf": 0.02, "Na": 0.01, "Ti": 0.78}, "threshold_shift_V": -0.225, "largest_force_left_eV_per_angstrom": 0.092, "dopants": {"Na": {"effective_coordination_number": 4.6, "oxygen_bond_angstrom": 2.453, "share_of_its_oxygens_on_Si": 0.76, "share_of_its_oxygens_on_Hf": 0.4}, "Ti": {"effective_coordination_number": 4.44, "oxygen_bond_angstrom": 1.884, "share_of_its_oxygens_on_Si": 0.3, "share_of_its_oxygens_on_Hf": 0.7}}, "Si_O_Si_bridges": 44, "oxygens_on_one_Si": 9, "O_O_bonds": 0}, "structure_from_the_learned_potentials": {"cell_angstrom": [10.5, 10.5, 29.0], "elements": "O Si Si Si O O O Si O O O Si Si O Si O Si Si Si O Si O O Si O O O Si Si O O O O O Si O O Si O O Si O O O O Si O O Si O O O O Si O Si O O O Si Si O O Si O O O O O O O O Hf O O Hf O O O O Hf O O Hf Hf O Hf O O O Hf O Hf O O O O O Hf O Hf O O O Hf O O Hf O O Hf Hf O O Hf O O O O Hf Hf O O O O Hf O Hf O O Hf O O O Hf O O O Hf O Hf O O Hf O Na Na Na O O Na O O Ti Na O Ti O Na", "tags": "111000111110010001101110010110011100010110000011001010110000011100100001212122111212211222111112212121112212111121222211221111222212112222221121111111111111111", "positions_angstrom": [[2.967, 3.097, 12.277], [3.088, 4.489, 11.337], [6.353, 7.471, 9.426], [1.159, 3.825, 6.235], [6.919, 7.622, 6.251], [6.469, 1.469, 6.472], [9.884, 4.115, 10.112], [9.284, 2.725, 10.697], [7.866, 8.565, 12.556], [7.444, 0.283, 11.37], [2.678, 8.388, 12.574], [8.874, 3.632, 6.56], [10.361, 4.846, 8.736], [5.141, 4.383, 15.001], [3.841, 4.795, 6.039], [1.033, 4.197, 7.822], [7.846, 0.888, 7.15], [7.082, 1.185, 10.091], [4.74, 10.099, 10.059], [4.77, 3.497, 5.64], [6.804, 7.35, 12.302], [10.101, 1.467, 10.121], [9.915, 9.825, 11.331], [8.081, 8.376, 7.134], [1.217, 0.791, 8.472], [7.03, 6.18, 13.386], [1.856, 8.238, 7.653], [5.003, 2.764, 14.787], [0.313, 10.432, 9.944], [8.982, 2.022, 6.854], [10.392, 9.069, 9.104], [3.826, 6.834, 14.461], [5.534, 8.708, 10.034], [5.287, 7.898, 12.605], [2.26, 1.358, 7.369], [3.602, 4.779, 7.638], [3.718, 9.927, 8.862], [8.606, 9.991, 12.195], [2.317, 4.683, 5.446], [7.671, 2.675, 10.371], [2.431, 2.176, 13.523], [7.567, 8.204, 8.694], [1.594, 2.268, 6.22], [10.159, 4.002, 5.609], [4.715, 6.122, 5.717], [6.066, 3.047, 6.523], [3.735, 5.811, 12.068], [5.511, 1.008, 9.839], [0.318, 7.854, 8.128], [0.245, 6.421, 8.902], [1.727, 10.355, 10.815], [8.157, 9.908, 6.593], [2.441, 0.548, 13.26], [4.162, 3.597, 8.58], [9.402, 2.849, 12.284], [3.822, 7.226, 12.895], [7.372, 3.883, 5.999], [3.384, 2.216, 8.181], [7.768, 0.681, 8.735], [3.17, 9.232, 7.486], [5.41, 7.195, 6.727], [4.108, 3.956, 10.145], [6.849, 6.702, 10.776], [2.664, 9.964, 12.067], [5.585, 6.609, 8.242], [2.811, 0.039, 6.593], [4.151, 10.256, 11.537], [9.612, 7.793, 7.007], [8.996, 4.578, 7.883], [4.389, 8.449, 6.795], [5.712, 3.369, 8.095], [6.084, 8.426, 15.63], [4.263, 10.473, 23.125], [10.156, 6.238, 18.939], [5.735, 10.474, 21.74], [2.75, 10.37, 19.221], [2.97, 8.731, 23.497], [8.256, 6.973, 21.546], [4.166, 1.356, 19.053], [1.929, 8.66, 19.936], [0.498, 1.889, 17.793], [8.259, 3.474, 21.547], [6.983, 8.756, 19.975], [4.263, 3.474, 23.128], [6.847, 5.227, 22.031], [3.334, 2.564, 14.803], [8.834, 4.079, 16.326], [5.73, 6.975, 21.738], [0.164, 1.724, 23.548], [0.164, 8.725, 23.55], [5.807, 1.845, 18.015], [9.906, 2.094, 16.114], [8.438, 3.269, 19.505], [7.015, 1.775, 19.885], [2.063, 5.144, 19.829], [3.01, 10.475, 21.539], [5.411, 8.723, 23.553], [1.747, 1.77, 19.849], [9.515, 3.474, 23.128], [3.999, 8.858, 18.341], [1.597, 5.228, 22.026], [1.66, 4.764, 10.79], [6.724, 10.44, 17.886], [9.897, 3.775, 18.251], [1.6, 1.726, 22.024], [0.479, 6.977, 21.735], [10.477, 5.229, 16.246], [6.85, 1.724, 22.033], [5.724, 2.161, 13.532], [9.481, 1.436, 19.095], [5.844, 6.319, 15.107], [8.594, 7.269, 19.499], [5.735, 3.475, 21.741], [7.436, 5.128, 19.8], [1.599, 8.726, 22.023], [0.484, 10.476, 21.734], [0.162, 5.226, 23.55], [5.408, 5.225, 23.554], [7.277, 7.138, 18.047], [3.069, 3.327, 19.383], [9.513, 6.975, 23.127], [8.261, 10.468, 21.547], [2.167, 6.477, 17.581], [9.438, 8.995, 19.06], [4.798, 3.699, 18.362], [8.134, 10.38, 19.43], [3.008, 3.476, 21.543], [9.518, 10.472, 23.127], [8.222, 5.227, 23.501], [8.224, 1.726, 23.502], [5.893, 8.495, 17.561], [2.968, 5.23, 23.497], [0.9, 2.543, 13.882], [7.342, 3.324, 17.789], [6.849, 8.725, 22.031], [3.004, 6.984, 21.541], [0.483, 3.477, 21.735], [2.972, 1.727, 23.496], [4.26, 6.976, 23.126], [5.412, 1.724, 23.553], [3.074, 6.996, 19.332], [5.433, 1.884, 16.118], [8.222, 8.724, 23.504], [6.096, 5.305, 18.151], [1.882, 3.474, 17.742], [0.073, 4.901, 12.292], [2.987, 4.813, 15.793], [6.987, 3.789, 12.689], [8.87, 0.387, 13.57], [4.992, 6.559, 16.972], [6.332, 0.061, 14.253], [4.807, 6.141, 19.462], [8.483, 3.408, 14.51], [0.77, 5.301, 17.902], [2.878, 8.119, 16.13], [7.297, 5.382, 16.262], [9.614, 2.062, 14.051], [1.632, 0.264, 17.656], [1.854, 2.324, 10.13]]}, "structure_after_r2SCAN": {"cell_angstrom": [10.5, 10.5, 29.0], "elements": "O Si Si Si O O O Si O O O Si Si O Si O Si Si Si O Si O O Si O O O Si Si O O O O O Si O O Si O O Si O O O O Si O O Si O O O O Si O Si O O O Si Si O O Si O O O O O O O O Hf O O Hf O O O O Hf O O Hf Hf O Hf O O O Hf O Hf O O O O O Hf O Hf O O O Hf O O Hf O O Hf Hf O O Hf O O O O Hf Hf O O O O Hf O Hf O O Hf O O O Hf O O O Hf O Hf O O Hf O Na Na Na O O Na O O Ti Na O Ti O Na", "tags": "111000111110010001101110010110011100010110000011001010110000011100100001212122111212211222111112212121112212111121222211221111222212112222221121111111111111111", "positions_angstrom": [[2.978, 3.103, 12.304], [3.09, 4.474, 11.334], [6.355, 7.466, 9.421], [1.159, 3.825, 6.235], [6.919, 7.622, 6.251], [6.469, 1.469, 6.472], [9.874, 4.103, 10.109], [9.282, 2.711, 10.696], [7.869, 8.526, 12.554], [7.45, 0.244, 11.36], [2.687, 8.375, 12.602], [8.874, 3.632, 6.56], [10.361, 4.846, 8.736], [5.156, 4.276, 15.003], [3.841, 4.795, 6.039], [1.033, 4.197, 7.822], [7.846, 0.888, 7.15], [7.081, 1.164, 10.094], [4.739, 10.087, 10.061], [4.77, 3.497, 5.64], [6.803, 7.312, 12.294], [10.1, 1.456, 10.122], [9.927, 9.806, 11.329], [8.081, 8.376, 7.134], [1.217, 0.791, 8.472], [7.029, 6.124, 13.363], [1.856, 8.238, 7.653], [5.003, 2.657, 14.797], [0.324, 10.428, 9.931], [8.982, 2.022, 6.854], [10.392, 9.069, 9.104], [3.847, 6.774, 14.462], [5.539, 8.702, 10.038], [5.293, 7.871, 12.612], [2.26, 1.358, 7.369], [3.602, 4.779, 7.638], [3.718, 9.927, 8.862], [8.613, 9.955, 12.181], [2.317, 4.683, 5.446], [7.667, 2.653, 10.392], [2.43, 2.158, 13.524], [7.567, 8.204, 8.694], [1.594, 2.268, 6.22], [10.159, 4.002, 5.609], [4.715, 6.122, 5.717], [6.066, 3.047, 6.523], [3.711, 5.811, 12.053], [5.508, 0.998, 9.856], [0.318, 7.854, 8.128], [0.245, 6.421, 8.902], [1.732, 10.336, 10.81], [8.157, 9.908, 6.593], [2.424, 0.538, 13.246], [4.162, 3.597, 8.58], [9.409, 2.829, 12.286], [3.826, 7.203, 12.904], [7.372, 3.883, 5.999], [3.384, 2.216, 8.181], [7.768, 0.681, 8.735], [3.17, 9.232, 7.486], [5.41, 7.195, 6.727], [4.114, 3.941, 10.15], [6.849, 6.684, 10.766], [2.662, 9.946, 12.064], [5.585, 6.609, 8.242], [2.811, 0.039, 6.593], [4.153, 10.227, 11.544], [9.612, 7.793, 7.007], [8.996, 4.578, 7.883], [4.389, 8.449, 6.795], [5.712, 3.369, 8.095], [6.125, 8.29, 15.657], [4.312, 10.291, 23.141], [10.183, 6.078, 18.959], [5.784, 10.292, 21.756], [2.754, 10.198, 19.213], [3.02, 8.548, 23.513], [8.304, 6.79, 21.562], [4.169, 1.179, 19.03], [1.954, 8.489, 19.953], [0.51, 1.729, 17.784], [8.308, 3.291, 21.563], [7.008, 8.586, 19.994], [4.312, 3.291, 23.144], [6.896, 5.044, 22.047], [3.332, 2.492, 14.82], [8.837, 3.923, 16.344], [5.779, 6.792, 21.754], [0.213, 1.541, 23.564], [0.213, 8.542, 23.566], [5.825, 1.683, 18.026], [9.935, 1.971, 16.11], [8.459, 3.092, 19.514], [7.036, 1.603, 19.904], [2.101, 4.964, 19.851], [3.059, 10.292, 21.555], [5.46, 8.54, 23.569], [1.764, 1.59, 19.866], [9.564, 3.291, 23.144], [3.988, 8.699, 18.328], [1.646, 5.046, 22.042], [1.664, 4.714, 10.766], [6.725, 10.275, 17.908], [9.936, 3.608, 18.295], [1.649, 1.543, 22.04], [0.528, 6.794, 21.751], [10.488, 5.069, 16.271], [6.899, 1.541, 22.049], [5.706, 2.04, 13.539], [9.484, 1.259, 19.071], [5.87, 6.207, 15.105], [8.611, 7.098, 19.504], [5.784, 3.292, 21.757], [7.455, 4.951, 19.81], [1.648, 8.544, 22.039], [0.533, 10.293, 21.75], [0.211, 5.043, 23.566], [5.458, 5.043, 23.57], [7.297, 6.98, 18.058], [3.082, 3.136, 19.389], [9.562, 6.792, 23.143], [8.31, 10.285, 21.563], [2.2, 6.291, 17.593], [9.447, 8.819, 19.066], [4.846, 3.538, 18.456], [8.152, 10.205, 19.435], [3.057, 3.294, 21.559], [9.567, 10.289, 23.143], [8.27, 5.044, 23.517], [8.273, 1.544, 23.518], [5.899, 8.325, 17.576], [3.017, 5.048, 23.513], [0.903, 2.54, 13.886], [7.373, 3.154, 17.791], [6.898, 8.542, 22.047], [3.052, 6.801, 21.557], [0.532, 3.294, 21.751], [3.02, 1.544, 23.512], [4.309, 6.793, 23.142], [5.461, 1.541, 23.569], [3.084, 6.829, 19.35], [5.428, 1.789, 16.138], [8.27, 8.541, 23.52], [6.113, 5.15, 18.156], [1.915, 3.296, 17.748], [0.044, 4.91, 12.235], [2.995, 4.708, 15.801], [6.978, 3.677, 12.69], [8.872, 0.337, 13.566], [5.014, 6.402, 16.961], [6.296, -0.094, 14.167], [4.859, 6.066, 19.447], [8.457, 3.296, 14.532], [0.786, 5.131, 17.915], [2.836, 7.981, 16.166], [7.314, 5.238, 16.265], [9.626, 2.004, 14.031], [1.629, 0.094, 17.658], [1.825, 2.35, 10.11]]}, "run_times": ["melt and quench of 2 cells with the learned potential PET-MAD, 64 runs (159 atoms): 2,550 to 6,234 s each on 4 vCPUs (AMD EPYC, Intel Xeon).", "r²SCAN relaxation, 128 runs (159 atoms): 99 to 938 s each on 16 vCPUs (AMD EPYC, Intel Xeon).", "HSE06 single point, 4 runs (159 atoms): 542 to 815 s each on 16 vCPUs (AMD EPYC, Intel Xeon)."]}